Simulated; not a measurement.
{"formula": "C8H8N6O3", "space_group": "P-1", "property": "spin–orbit splittings at the band edges", "method": {"name": "r²SCAN with spin–orbit coupling", "program": "dft", "known_error": "In our tests on 11 semiconductors with no atom heavier than tellurium, r²SCAN's split-off energies were typically 5% under the measured ones (in Carrier and Wei, arXiv:cond-mat/0403409), while its gaps are usually too narrow, and its spin splittings have had only one test against measurement (Sakano et al., arXiv:1205.3005)."}, "notes": ["The bands, and so the gap, were made self-consistent with spin–orbit coupling, with no atom moved.", "The crystal has an inversion, which with time reversal keeps every level twofold, so no band's spins are split.", "Coordinates of k are in the reciprocal axes of the conventional cell.", "The remaining notes are on the crystal's structure and ground state.", "In a crystal of molecules, the gap in r²SCAN+rVV10 was typically 35 to 45% narrower than by G₀W₀ in our tests."], "structure": {"cell": {"a": 5.518, "b": 6.792, "c": 12.614, "alpha": 94.34, "beta": 96.3, "gamma": 100.66}, "sites": [["C", "2i", 0.0061, 0.2958, 0.0942], ["C", "2i", 0.0498, 0.7693, 0.5215], ["C", "2i", 0.118, 0.7826, 0.7109], ["C", "2i", 0.1691, 0.3701, 0.1803], ["C", "2i", 0.2087, 0.8391, 0.6184], ["C", "2i", 0.2474, 0.8297, 0.9053], ["C", "2i", 0.2501, 0.3901, 0.3797], ["C", "2i", 0.4836, 0.967, 0.7511], ["H", "2i", -0.0168, 0.7464, 0.3603], ["H", "2i", 0.0606, 0.3253, 0.0162], ["H", "2i", 0.278, 0.8918, 0.4161], ["H", "2i", 0.2621, 0.9771, 0.95], ["H", "2i", 0.3501, 0.4627, 0.178], ["H", "2i", 0.3904, 0.7551, 0.9423], ["H", "2i", 0.3508, 0.9498, 0.2002], ["H", "2i", 0.4327, 0.4813, 0.3769], ["O", "2i", 0.0158, 0.1846, 0.8264], ["O", "2i", 0.2581, 0.3932, 0.7436], ["O", "2i", 0.378, 0.3369, 0.9064], ["N", "2i", 0.1087, 0.808, 0.426], ["N", "2i", 0.1077, 0.3303, 0.2837], ["N", "2i", 0.1793, 0.3449, 0.4719], ["N", "2i", 0.2172, 0.3046, 0.8262], ["N", "2i", 0.2891, 0.8604, 0.7947], ["N", "2i", 0.4425, 0.957, 0.6455]], "relaxed_in": "r²SCAN+rVV10", "starting_structure": "a measured one from the Crystallography Open Database"}, "values": {"r²SCAN_gap_without_the_coupling_eV": 2.76, "r²SCAN_gap_with_the_coupling_eV": 2.76, "valence_top_at": "zone-boundary point k = (0, 0.5, 0)", "conduction_bottom_at": "zone-boundary point k = (0.5, −0.5, 0)", "valence_spin_splitting_meV": 0, "valence_spin_splitting_coefficient_α_eV_Å": 0, "conduction_spin_splitting_meV": 0, "conduction_spin_splitting_coefficient_α_eV_Å": 0}, "ground_state": {"method": "r²SCAN+rVV10", "program": "dft", "energy_above_hull_meV_per_atom": 353, "magnetic_order": "none"}, "notes_on_the_results": {"notes": ["Without the coupling, neither edge is a threefold level that lies clear of the other bands, so no split-off energy is given."]}, "run_times": {"this_property": ["r²SCAN single point, 2 runs (50 atoms): 10 s (24 k-points) and 23 s (96 k-points) on 16 vCPUs (Intel Xeon).", "r²SCAN single point with band energies, 3 runs (50 atoms, 24 k-points): from 13 s (bands at 30 k-points) to 19 s (bands at 86 k-points) on 16 vCPUs (Intel Xeon), summing to 48 s.", "r²SCAN+SOC single point with band energies (50 atoms, 24 k-points, with a search for the band edges over many further k-points): 39 s on 16 vCPUs (Intel Xeon).", "Together these used 32 vCPU-minutes."]}}